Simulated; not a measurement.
{"formula": "LaAgIn3", "space_group": "C2/m", "property": "electric field gradients and quadrupole couplings", "method": {"name": "r²SCAN", "program": "dft", "known_error": "In our tests on 74 crystals, 83 quadrupole couplings of various elements lay typically 10% from the measured ones, and within 25% four times in five, though small ones can be far off."}, "notes": ["The gradients are for atoms at rest. Vzz is the tensor's principal value of largest size. A coupling is the size of eQVzz/h, for the isotope's tabulated quadrupole moment Q (Stone, IAEA, INDC(NDS)-0833, 2021). A site's number counts its element's sites in the structure's order.", "Spin–orbit coupling is left out, which can move the gradients at and beside In. In our tests it moved some heavy elements' by next to nothing, and Bi's in Bi₂Se₃ by over half."], "caution": "Some of these results are doubtful; see the notes after them.", "structure": {"cell": {"a": 14.843, "b": 4.877, "c": 7.319, "beta": 104.26}, "sites": [["La", "4i", 0.1284, 0, 0.4614], ["Ag", "4i", 0.4816, 0, 0.3025], ["In", "4i", 0.0807, 0, 0.9111], ["In", "4i", 0.2851, 0, 0.204], ["In", "4i", 0.3442, 0, 0.8264]], "relaxed_in": "r²SCAN", "starting_structure": "a calculated one from the Alexandria database"}, "values": {"sites": {"La": {"Vzz_1e21_V_per_m2": -2.36, "asymmetry": 0.33, "isotope": "139La", "quadrupole_coupling_size_MHz": 11.8, "highest_NQR_line_MHz": 2.49}, "Ag": {"Vzz_1e21_V_per_m2": -1.24, "asymmetry": 0.15}, "In1": {"Vzz_1e21_V_per_m2": -11.0, "asymmetry": 0.43, "Vzz_axis": "at 59° to its shortest bond (to Ag)", "isotope": "115In", "quadrupole_coupling_size_MHz": 206, "highest_NQR_line_MHz": 33.9}, "In2": {"Vzz_1e21_V_per_m2": -4.71, "asymmetry": 0.45, "Vzz_axis": "at 58° to its shortest bond (to Ag)", "isotope": "115In", "quadrupole_coupling_size_MHz": 87.9, "highest_NQR_line_MHz": 14.4}, "In3": {"Vzz_1e21_V_per_m2": -3.2, "asymmetry": 0.95, "Vzz_axis": "towards a neighbouring In", "isotope": "115In", "quadrupole_coupling_size_MHz": 59.8, "highest_NQR_line_MHz": 9.2}}}, "ground_state": {"method": "r²SCAN", "program": "dft", "energy_above_hull_meV_per_atom": 85, "magnetic_order": "none"}, "notes_on_the_results": {"notes": ["By Löwdin's projections, In1's p orbital along the axis of Vzz holds 0.81 electrons, and the two across it 0.63 each on average; In2's p orbital along the axis of Vzz holds 0.70 electrons, and the two across it 0.66 each on average; In3's p orbital along the axis of Vzz holds 0.75 electrons, and the two across it 0.67 each on average. These counts move charge from anions to cations, so they compare only between sites with like neighbours, and to about 0.03 electron. In our tests an imbalance of under 0.2 electron followed the gradient poorly.", "At La and Ag, a coarser mesh of k-points may change the gradient by up to a quarter, or by 0.04 × 10²¹ V/m² where it is small.", "Where the asymmetry is near 1, Vzz's sign and axis say little."]}, "run_times": {"this_property": ["r²SCAN single point with electric field gradients, 2 runs (10 atoms): 40 s (864 k-points) and 76 s (1,920 k-points) on 16 vCPUs (Intel Xeon).", "r²SCAN single point (10 atoms, 360 k-points): 28 s on 16 vCPUs (Intel Xeon).", "Together these used 38 vCPU-minutes."]}}